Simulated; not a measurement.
{"formula": "CaAsF5", "space_group": "P2_1/c", "property": "refractive index and optical absorption", "method": {"name": "r²SCAN by independent particles, moved to HSE06's gap, without excitons, local fields, phonons or spin–orbit coupling", "program": "dft", "known_error": "In our tests on 54 crystals with direct gaps over 1.2 eV, it missed the refractive index measured below the gap by 3% on average, while Abbe numbers were about a quarter too high, and absorption near the edge was often only half the measured."}, "notes": ["The onsets rest on HSE06's gap, which is too narrow in such halides, and leave out excitons, which lower a real edge and so take back part of that error. In our tests on five, that gap lay from 1.5 eV under the measured edge of absorption to 0.3 above it.", "Coordinates of k are in the reciprocal axes of the conventional cell.", "The remaining notes are on the crystal's structure and ground state.", "The gap of a halide in r²SCAN is typically 25 to 35% too narrow, by our tests."], "caution": "The crystal's structure or ground state is in some doubt; see the notes after the results.", "values": {"refractive_index_at_long_wavelengths": 1.55, "electronic_permittivity": 2.41, "refractive_index_at_589_nm": 1.57, "refractive_index_at_589_nm_by_polarisation": {"at 30° from a": 1.54, "along b": 1.58, "at 16° from c": 1.58}, "birefringence_at_long_wavelengths": 0.038, "birefringence_at_589_nm": 0.041, "abbe_number": 53, "onset_of_direct_absorption_at_1_per_μm_eV": 6.79, "onset_above_band_gap_eV": 0.11, "onset_of_direct_absorption_at_10_per_μm_eV": 6.9, "direct_absorption_at_589_nm_per_μm": 0, "efficiency_of_an_ideal_solar_cell_0.5_μm_thick_by_direct_absorption_percent": 0.0}, "structure": {"cell": {"a": 4.338, "b": 11.532, "c": 8.265, "beta": 104.35}, "sites": [["Ca", "4e", 0.0941, 0.2604, 0.4483], ["As", "4e", 0.428, 0.0032, 0.7694], ["F", "4e", 0.1641, 0.1904, 0.2106], ["F", "4e", 0.2056, 0.5894, 0.1054], ["F", "4e", 0.4096, 0.6557, 0.56], ["F", "4e", 0.06, 0.0574, 0.8003], ["F", "4e", 0.4321, 0.1073, 0.6138]], "relaxed_in": "r²SCAN", "starting_structure": "a calculated one from the Alexandria database"}, "ground_state": {"method": "r²SCAN", "program": "dft", "energy_above_hull_meV_per_atom": 95, "magnetic_order": "none"}, "notes_on_the_results": {"notes": ["Every transition is moved up by 1.14 eV, which makes the least direct gap 6.68 eV, as in HSE06. That is also its band gap.", "The transition across r²SCAN's least direct gap, at the zone-boundary point k = (0.5, 0, 0), is forbidden or nearly so: its Kane energy 2|p|²/m is under 0.01 eV. The first transition at that point whose mean Kane energy is 1 eV or more lies 0.24 eV higher.", "Some polarisation reaches 1 per μm at 6.74 eV, and at 6.95 eV all of them do, a spread of 0.21 eV. The first polarisation lies at 32° from c and the last at 52° from a, 85° apart.", "Up to 14 eV, the mean ε₂, smoothed by 0.1 eV, has peaks of 1.7 at 7.1 eV, 3.3 at 8.6 eV and 2.6 at 12.9 eV.", "The remaining notes are on the crystal's structure and ground state.", "The crystal's relaxation moved far from the starting structure.", "Another structure of this formula, one built by analogy with a form of CaSbF₅, in space group P2_1/c too but with its atoms arranged differently, lies 24 meV per atom below the crystal."]}, "run_times": {"this_property": ["HSE06 single point with band energies (28 atoms, 20 k-points, bands at 6 k-points): 40 s on 16 vCPUs (Intel Xeon).", "r²SCAN single point with independent-particle optics (28 atoms, 48 k-points, 231 bands, k·p interpolation between the k-points): 70 s on 16 vCPUs (Intel Xeon).", "r²SCAN single point with independent-particle optics (28 atoms, 48 k-points, 1 k-point for the optics, 79 empty bands): 25 s on 16 vCPUs (Intel Xeon).", "Together these used 36 vCPU-minutes."]}}